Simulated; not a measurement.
{"material": "amorphous SiO₂/largely crystalline HfO₂ with an oxide layer of Ti", "family": "dipole layers between amorphous silica and largely crystalline hafnia", "design": {"dopant": "Ti", "codopant": null, "share": 50}, "added_cations_1e14_per_cm2": {"Ti": 7.26}, "method": "Learned potentials made this structure. NEP89 quenched the two films, and PET-MAD relaxed them, and then, with every mass set to 25 u, melted the middle of the stack at 5000 K, held it at 3200 K for 4.5 ps, cooled it to 1400 K in 9 ps and then to 100 K, and relaxed it. r²SCAN at 500 eV (PAW, Γ point, dipole correction) then relaxed it for up to 12 steps, towards 0.12 eV/Å. Atoms tagged 0 stayed where the potentials put them, and those tagged 2 moved as one body. The undoped stacks' and crystalline oxides' values were calculated beforehand in the DFT code, with the same PAW files. A threshold shift is the vacuum step of a blank, which is the same stack with a layer of HfO₂, less this stack's.", "check_against_measurements": "This method missed its check: for six elements, differences between mean shifts were 0.32 V off, where 0.25 was allowed and predicting no change gives 0.44. That supports a large change's direction, and not its size. The other quantities are unchecked. Measured with Ti alone, in other stacks: about +0.25 V for 1 nm of its oxide (Maeng et al., Applied Physics Letters 96, 082905, 2010).", "limits": "There is no silicon channel, gate metal or fixed charge, and the layer was put at the interface by hand. The potentials have no explicit long-range electrostatics. PET-MAD's energies favour large dipoles more than r²SCAN's do, so it probably exaggerates differences between layers. The slab's free faces can set its gap. The melt's height is fixed by an assumed volume for each oxide, which the added thickness mostly repeats.", "note": "This is one small glass. Its step scatters from glass to glass by 0.6 to 1.2 V, depending on the layer, so only the mean of many is a prediction. A state's shares are as the DFT code divides it among the atoms, and another division would give other shares.", "zero_of_the_shifts": "The blank only adds HfO₂ to HfO₂, which should shift nothing, yet its vacuum step lies 0.26 ± 0.05 V from that of the stack with no layer, for an unknown cause. So the zero of these shifts is unsure by about that much, and those from the blank were mostly more negative than the measured ones. This layer's mean shift is negative from the blank and positive from the stack with no layer, so the calculation doesn't show which way it moves a threshold.", "threshold_shift_of_all_cells_V": {"mean": -0.029, "standard_error": 0.062, "cells": 127, "mean_from_the_stack_with_no_layer": 0.234}, "r2SCAN": {"vacuum_step_hafnia_less_silica_eV": -1.521, "slab_gap_eV": 3.442, "highest_filled_state_shares": {"O": 0.96, "Si": 0.0, "Hf": 0.04, "Ti": 0.0}, "lowest_empty_state_shares": {"O": 0.2, "Si": 0.0, "Hf": 0.04, "Ti": 0.75}, "threshold_shift_V": -0.067, "largest_force_left_eV_per_angstrom": 0.098, "dopants": {"Ti": {"effective_coordination_number": 4.21, "oxygen_bond_angstrom": 1.856, "share_of_its_oxygens_on_Si": 0.34, "share_of_its_oxygens_on_Hf": 0.62}}, "Si_O_Si_bridges": 43, "oxygens_on_one_Si": 10, "O_O_bonds": 0}, "structure_from_the_learned_potentials": {"cell_angstrom": [10.5, 10.5, 29.0], "elements": "O Si O O Si O O O O O O O Si Si O O Si Si O O Si O O O O O O Si Si O Si Si O Si Si Si O Si O O O Si Si O O O O O Si Si O O Si Si O O O O O O Si O O O O Si O O O O Si O O O O Hf O O Hf O O O O O O O Hf O O O O O O Hf O O O O Hf O O O Hf Hf O O Hf Hf O O O O O O O O Hf O Hf O Hf Hf O Hf O Hf O Hf O Hf Hf O Hf O O Hf O Hf Hf O O Hf O Hf O O Ti Ti O Ti Ti O O Ti O Ti O O Ti O O O Ti O O O O O", "tags": "111010100010011100000100100111111011000101011111000100100001010010110010122222112211112221212122112212111122211111121222122221212111212122211211111111111111111111111111", "positions_angstrom": [[1.898, 4.763, 10.285], [2.128, 7.781, 12.124], [8.069, 2.408, 11.79], [10.174, 3.996, 5.245], [5.087, 10.05, 11.637], [6.128, 1.006, 5.722], [5.71, 1.893, 10.157], [4.032, 7.667, 8.346], [0.287, 7.834, 7.56], [8.171, 8.088, 7.91], [1.834, 7.355, 19.673], [9.475, 1.37, 5.636], [5.433, 10.312, 6.617], [3.228, 4.217, 9.54], [9.762, 8.625, 9.92], [6.633, 10.49, 11.8], [9.619, 8.668, 8.31], [2.504, 10.096, 6.878], [2.319, 4.42, 5.623], [2.261, 8.677, 6.076], [0.765, 8.012, 6.016], [6.924, 6.862, 9.997], [1.303, 0.606, 6.506], [10.314, 9.224, 5.405], [1.995, 8.596, 16.199], [5.412, 8.695, 6.299], [7.575, 3.194, 5.546], [0.377, 4.69, 10.794], [1.152, 8.374, 14.807], [4.385, 5.181, 10.191], [7.284, 6.389, 11.509], [7.96, 0.845, 11.378], [10.13, 3.785, 9.708], [4.936, 7.294, 7.042], [4.457, 2.245, 11.125], [8.732, 3.748, 12.375], [6.409, 2.52, 7.849], [6.594, 1.3, 8.91], [6.242, 6.45, 7.489], [3.31, 2.682, 10.058], [8.523, 5.543, 8.468], [9.83, 7.591, 11.161], [10.264, 0.127, 6.29], [7.953, 0.865, 9.723], [10.363, 4.035, 12.181], [2.298, 8.56, 13.594], [8.77, 7.931, 16.805], [2.847, 6.334, 12.302], [9.132, 2.937, 5.953], [0.816, 5.0, 5.877], [6.099, 10.469, 8.1], [2.539, 8.308, 10.638], [6.217, 2.586, 6.224], [9.75, 4.507, 8.342], [0.506, 7.922, 12.189], [9.269, 3.171, 7.557], [0.504, 5.069, 7.475], [4.152, 6.164, 6.165], [0.719, 6.55, 5.312], [4.71, 9.541, 10.13], [3.755, 4.588, 6.396], [4.582, 3.492, 12.199], [2.544, 9.824, 8.47], [3.454, 4.271, 7.96], [10.292, 6.174, 10.544], [7.463, 6.754, 8.482], [4.154, 0.872, 11.935], [4.772, 8.824, 12.621], [3.888, 0.28, 6.476], [4.923, 3.544, 5.897], [3.464, 8.816, 9.391], [9.679, 10.195, 7.752], [4.774, 0.69, 20.133], [3.007, 2.495, 21.735], [0.281, 2.486, 21.93], [4.411, 7.736, 22.225], [3.039, 0.738, 23.686], [8.291, 0.738, 23.687], [0.187, 5.999, 19.471], [7.948, 4.927, 11.587], [0.275, 5.983, 21.934], [8.285, 4.237, 23.701], [6.828, 1.559, 18.81], [7.593, 0.086, 15.038], [8.612, 2.534, 17.247], [6.144, 6.467, 18.237], [9.658, 4.233, 22.226], [3.035, 4.235, 23.696], [0.6, 0.731, 23.745], [1.923, 0.801, 16.54], [2.998, 5.98, 21.738], [0.268, 2.202, 18.618], [8.248, 5.981, 21.74], [7.415, 5.89, 19.595], [8.258, 2.497, 21.74], [0.282, 9.481, 21.926], [9.286, 0.775, 20.148], [6.065, 7.844, 15.126], [1.749, 2.486, 23.318], [8.288, 7.734, 23.691], [3.301, 6.462, 17.604], [5.846, 7.741, 23.755], [6.827, 7.823, 16.914], [10.478, 0.967, 17.052], [0.706, 6.631, 17.577], [9.822, 4.16, 20.156], [4.411, 4.237, 22.225], [7.0, 2.489, 23.322], [5.527, 9.486, 21.934], [7.17, 8.618, 19.319], [10.388, 9.353, 14.714], [9.624, 7.642, 20.114], [7.919, 5.587, 15.975], [4.426, 4.356, 20.19], [7.069, 3.968, 19.67], [0.596, 7.734, 23.75], [2.401, 5.826, 15.969], [5.851, 0.737, 23.748], [9.663, 7.732, 22.222], [5.844, 4.237, 23.754], [8.989, 9.461, 19.339], [4.417, 0.739, 22.222], [3.036, 7.734, 23.693], [6.995, 5.986, 23.326], [5.532, 2.49, 21.933], [8.6, 2.566, 19.333], [5.524, 5.989, 21.939], [3.52, 6.054, 19.499], [3.005, 9.484, 21.737], [1.668, 2.832, 19.88], [6.996, 1.022, 16.748], [10.18, 4.528, 16.119], [1.748, 9.481, 23.318], [1.836, 4.74, 19.473], [8.257, 9.484, 21.738], [5.138, 2.632, 19.326], [0.594, 4.233, 23.752], [9.668, 0.733, 22.22], [6.998, 9.486, 23.32], [4.543, 7.701, 20.124], [8.695, 0.019, 17.593], [1.744, 5.981, 23.322], [6.586, 2.853, 15.714], [5.258, 9.432, 19.362], [0.436, 9.588, 18.336], [3.656, 6.709, 14.835], [4.512, 8.286, 14.356], [9.176, 0.138, 14.192], [3.158, 2.268, 18.91], [3.488, 10.497, 16.696], [9.643, 6.314, 16.421], [5.89, 6.279, 12.34], [3.392, 9.4, 18.278], [1.766, 8.368, 18.104], [9.916, 1.461, 15.179], [8.483, 3.866, 15.734], [5.073, 3.915, 17.742], [0.648, 6.808, 15.006], [4.8, 3.201, 16.21], [4.13, 9.865, 15.166], [4.776, 1.427, 16.865], [8.941, 5.771, 18.383], [4.382, 5.331, 11.97], [3.265, 4.074, 15.636], [8.426, 7.464, 11.975], [5.92, 9.654, 17.39], [9.115, 0.187, 12.326], [8.503, 3.752, 13.949]]}, "structure_after_r2SCAN": {"cell_angstrom": [10.5, 10.5, 29.0], "elements": "O Si O O Si O O O O O O O Si Si O O Si Si O O Si O O O O O O Si Si O Si Si O Si Si Si O Si O O O Si Si O O O O O Si Si O O Si Si O O O O O O Si O O O O Si O O O O Si O O O O Hf O O Hf O O O O O O O Hf O O O O O O Hf O O O O Hf O O O Hf Hf O O Hf Hf O O O O O O O O Hf O Hf O Hf Hf O Hf O Hf O Hf O Hf Hf O Hf O O Hf O Hf Hf O O Hf O Hf O O Ti Ti O Ti Ti O O Ti O Ti O O Ti O O O Ti O O O O O", "tags": "111010100010011100000100100111111011000101011111000100100001010010110010122222112211112221212122112212111122211111121222122221212111212122211211111111111111111111111111", "positions_angstrom": [[1.964, 4.745, 10.264], [2.225, 7.76, 12.105], [8.187, 2.385, 11.94], [10.174, 3.996, 5.245], [5.227, 10.057, 11.577], [6.128, 1.006, 5.722], [5.749, 1.898, 10.175], [4.032, 7.667, 8.346], [0.287, 7.834, 7.56], [8.171, 8.088, 7.91], [2.577, 7.433, 19.564], [9.475, 1.37, 5.636], [5.433, 10.312, 6.617], [3.291, 4.191, 9.546], [9.787, 8.619, 9.922], [6.774, 10.502, 11.752], [9.619, 8.668, 8.31], [2.504, 10.096, 6.878], [2.319, 4.42, 5.623], [2.261, 8.677, 6.076], [0.765, 8.012, 6.016], [6.949, 6.89, 10.005], [1.303, 0.606, 6.506], [10.314, 9.224, 5.405], [2.545, 8.707, 16.125], [5.412, 8.695, 6.299], [7.575, 3.194, 5.546], [0.45, 4.697, 10.767], [1.578, 8.474, 14.817], [4.465, 5.131, 10.21], [7.364, 6.36, 11.481], [8.099, 0.867, 11.353], [10.166, 3.799, 9.702], [4.936, 7.294, 7.042], [4.508, 2.23, 11.163], [8.821, 3.804, 12.356], [6.409, 2.52, 7.849], [6.594, 1.3, 8.91], [6.242, 6.45, 7.489], [3.362, 2.662, 10.091], [8.523, 5.543, 8.468], [9.923, 7.594, 11.167], [10.264, 0.127, 6.29], [8.002, 0.956, 9.701], [10.453, 4.042, 12.159], [2.557, 8.605, 13.49], [9.284, 7.984, 16.574], [2.89, 6.285, 12.27], [9.132, 2.937, 5.953], [0.816, 5.0, 5.877], [6.099, 10.469, 8.1], [2.625, 8.286, 10.628], [6.217, 2.586, 6.224], [9.75, 4.507, 8.342], [0.603, 7.942, 12.2], [9.269, 3.171, 7.557], [0.504, 5.069, 7.475], [4.152, 6.164, 6.165], [0.719, 6.55, 5.312], [4.742, 9.597, 10.086], [3.755, 4.588, 6.396], [4.631, 3.473, 12.236], [2.544, 9.824, 8.47], [3.454, 4.271, 7.96], [10.402, 6.194, 10.529], [7.463, 6.754, 8.482], [4.275, 0.841, 11.975], [5.045, 8.753, 12.491], [3.888, 0.28, 6.476], [4.923, 3.544, 5.897], [3.497, 8.836, 9.377], [9.679, 10.195, 7.752], [5.501, 0.769, 20.063], [3.775, 2.634, 21.667], [1.049, 2.625, 21.862], [5.179, 7.875, 22.157], [3.807, 0.877, 23.618], [9.059, 0.877, 23.619], [0.904, 6.111, 19.451], [8.019, 4.885, 11.449], [1.043, 6.122, 21.866], [9.053, 4.376, 23.633], [7.503, 1.654, 18.736], [8.117, 0.118, 14.959], [9.229, 2.603, 17.118], [6.595, 6.533, 18.32], [10.426, 4.372, 22.158], [3.803, 4.374, 23.628], [1.368, 0.87, 23.677], [2.474, 0.93, 16.345], [3.767, 6.12, 21.67], [0.938, 2.319, 18.417], [9.016, 6.12, 21.672], [7.972, 6.029, 19.636], [9.026, 2.636, 21.672], [1.05, 9.62, 21.858], [10.03, 0.914, 20.074], [6.549, 7.766, 14.995], [2.517, 2.625, 23.25], [9.056, 7.873, 23.623], [3.925, 6.582, 17.443], [6.615, 7.88, 23.687], [7.37, 7.636, 16.736], [11.014, 1.103, 16.826], [1.321, 6.618, 17.517], [10.624, 4.23, 20.065], [5.179, 4.376, 22.157], [7.768, 2.628, 23.254], [6.296, 9.624, 21.866], [7.877, 8.649, 19.387], [10.874, 9.536, 14.789], [10.452, 7.829, 20.072], [8.276, 5.663, 16.191], [5.227, 4.522, 20.124], [7.825, 4.081, 19.622], [1.365, 7.873, 23.682], [2.899, 5.864, 15.938], [6.619, 0.876, 23.68], [10.431, 7.871, 22.154], [6.612, 4.376, 23.686], [9.673, 9.573, 19.317], [5.185, 0.878, 22.154], [3.804, 7.873, 23.625], [7.763, 6.125, 23.258], [6.3, 2.629, 21.865], [9.304, 2.662, 19.214], [6.292, 6.128, 21.871], [4.31, 6.171, 19.329], [3.774, 9.623, 21.669], [2.292, 2.951, 19.758], [7.574, 0.992, 16.699], [10.571, 4.629, 15.944], [2.516, 9.62, 23.25], [2.594, 4.855, 19.39], [9.026, 9.623, 21.67], [5.83, 2.722, 19.334], [1.362, 4.372, 23.684], [10.436, 0.872, 22.152], [7.766, 9.625, 23.252], [5.209, 7.85, 20.07], [9.345, 0.104, 17.536], [2.512, 6.12, 23.254], [7.098, 2.823, 15.696], [5.974, 9.507, 19.257], [1.082, 9.65, 18.264], [4.043, 6.697, 14.649], [4.987, 8.222, 14.232], [9.638, 0.227, 14.052], [3.845, 2.391, 18.887], [3.982, 10.522, 16.521], [10.178, 6.374, 16.484], [6.0, 6.218, 12.362], [4.036, 9.519, 18.153], [2.432, 8.48, 18.05], [10.376, 1.609, 14.962], [8.838, 3.99, 15.697], [5.725, 3.917, 17.69], [1.088, 6.918, 15.039], [5.312, 3.161, 16.206], [4.68, 9.821, 15.036], [5.34, 1.358, 16.791], [9.541, 6.003, 18.462], [4.457, 5.31, 11.991], [3.789, 4.109, 15.703], [8.522, 7.403, 11.983], [6.662, 9.581, 17.314], [9.326, 0.173, 12.191], [8.61, 4.079, 13.914]]}, "run_times": ["melt and quench of 2 cells with the learned potential PET-MAD, 64 runs (168 atoms): 2,288 to 5,323 s each on 4 vCPUs (AMD EPYC, Intel Xeon).", "r²SCAN relaxation, 128 runs (168 atoms): 71 to 881 s each on 16 vCPUs (AMD EPYC, Intel Xeon).", "HSE06 single point, 4 runs (168 atoms): 429 to 846 s each on 16 vCPUs (AMD EPYC, Intel Xeon)."]}